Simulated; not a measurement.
{"formula": "GaAlAs2", "space_group": "P-4m2", "property": "a dopant's or impurity's charge states, levels and formation energy", "of": {"defect": "Sn on Al's site"}, "series": ["Guests on Al's site in GaAlAs2 (P-4m2)", "Sn on Al's site in different crystals"], "results": {"r²SCAN": {"method": {"name": "r²SCAN supercell at one k-point, searched from several starting structures in PBEsol, corrected for its size, and set against HSE06's band edges, with the energies of the states that are stable or nearly so from a larger supercell of 96 atoms at four k-points", "program": "VASP 6.6.1 for the supercells and the alignment of the band edges, and our DFT code for the host's permittivities, gap in HSE06 and competing phases, with our own scripts for the search, the relaxations and the size correction", "known_error": "As it's run here, 16 levels of single donors were 0.12 eV from measured ones on average, or 39% of their mean depth. It gave no value for 4 more, which may be the harder ones. The tests of the method as it's run here weren't blind: the calculation, and our rules for which values count, were refined after results on those cases had been seen, though nothing was fitted to them. With earlier builds and no larger supercell, a blind test missed our pass mark on 20 donors, whose depths were 0.15 eV from measured ones on average (75% of the mean depth). Formation energies were checked only for 8 interstitial 3d metals in Si, and were 0.43 eV (16%) from measured ones on average, and mostly too low.", "formation_energies": "They are VASP's, all shifted by under 0.01 eV, which is our DFT code's difference from it on single points at a charge of +1, each with its own elements. That is because VASP's PAW files here are lighter."}, "values": {"host_band_gap_in_HSE06_eV": 1.85, "stable_charges": [1, 0], "transition_levels": [{"charges": "+1/0", "rests_on": "a hydrogen-like model with r²SCAN's band mass", "above_valence_band_eV": 1.83, "below_conduction_band_eV": 0.02, "kind": "shallow donor"}], "formation_energy_with_fermi_level_at_valence_band_top_eV": {"+1": -0.67, "0": 1.16, "-1": 3.3}, "formation_energy_with_fermi_level_in_mid_gap_eV": 0.25, "growth_for_these_energies": {"favours_the_defect": "most", "chemical_potentials_from_elements_at_0_K_eV": {"Sn": -0.14, "Al": -1.24}, "in_equilibrium_with": ["solid SnAs (structure by analogy)", "solid AlAs from the Materials Project"]}}, "bader_charges": {"method": "Bader's partition of r²SCAN's density in our DFT code, on VASP's structures and spins, in units of e. They are usually much smaller than formal charges.", "by_the_cell's_charge": {"+1": {"guest": 0.87, "atom_that_it_replaces": 2.11, "nearest_neighbours": [{"element": "As", "count": 4, "mean_charge": -1.05, "in_the_perfect_crystal": -1.45}]}}}, "second_code": {"method": "Our DFT code repeated the stable states in r²SCAN as single points on VASP's structures and spins, with its own PAW files and its own energies of the elements. It then searched each for a lower electronic state, with the spin free and the atoms held. The structures, the band edges, any change in a larger supercell and any hydrogen-like estimate are taken from the first calculation, so those aren't checked.", "formation_energy_from_the_elements_in_mid_gap": {"VASP_eV": 1.35, "dft_eV": 1.35, "difference_as_percent": 0.1}, "search_by_charge": {"+1": "It found no state more than 0.05 eV lower."}}}, "HSE06": {"method": {"name": "HSE06 supercell at one k-point, with the atoms relaxed from where r²SCAN left them after a search in PBEsol, and corrected for its size, with r²SCAN's changes of energy in a larger supercell of 96 atoms at four k-points", "program": "Our DFT code, after the semilocal runs in VASP 6.6.1, with our own scripts for the search, the relaxations and the size correction", "known_error": "As it's run here, 19 levels of single donors were 0.10 eV from measured ones on average, or 32% of their mean depth. It gave no value for 1 more, which may be the harder ones. The tests of the method as it's run here weren't blind: the calculation, and our rules for which values count, were refined after results on those cases had been seen, though nothing was fitted to them. With an earlier build of VASP, no larger supercell and the atoms held, a blind test missed our pass mark on 20 donors, whose depths were 0.13 eV from measured ones on average (59% of the mean depth)."}, "values": {"host_band_gap_eV": 1.85, "stable_charges": [1, 0], "transition_levels": [{"charges": "+1/0", "rests_on": "a hydrogen-like model with r²SCAN's band mass", "above_valence_band_eV": 1.83, "below_conduction_band_eV": 0.02, "kind": "shallow donor"}]}}, "DD-RSH-CAM": {"method": {"name": "DD-RSH-CAM supercell at one k-point, with the atoms relaxed from where r²SCAN left them after a search in PBEsol, and corrected for its size, with r²SCAN's changes of energy in a larger supercell of 96 atoms at four k-points", "program": "Our DFT code, after the semilocal runs in VASP 6.6.1, with our own scripts for the search, the relaxations and the size correction", "known_error": "As it's run here, 20 levels of single donors were 0.15 eV from measured ones on average, or 50% of their mean depth, and mostly too deep. The tests of the method as it's run here weren't blind: the calculation, and our rules for which values count, were refined after results on those cases had been seen, though nothing was fitted to them. With an earlier build of VASP, no larger supercell and the atoms held, a blind test missed our pass mark on 17 donors, whose depths were 0.19 eV from measured ones on average (79% of the mean depth)."}, "values": {"host_band_gap_eV": 2.01, "stable_charges": [1, 0], "transition_levels": [{"charges": "+1/0", "rests_on": "a hydrogen-like model with r²SCAN's band mass", "above_valence_band_eV": 2.0, "below_conduction_band_eV": 0.02, "kind": "shallow donor"}]}}}, "agreement": "The functionals r²SCAN, HSE06 and DD-RSH-CAM agree that this defect can turn positive (a donor level), and that it is stable at a charge of +1 and 0. A level counts here however deep it is, and needn't dope the crystal. The one level that can be compared is (+1/0): r²SCAN, HSE06 and DD-RSH-CAM make it shallow by the same hydrogen-like model, and differ by 1% of the gap. These results aren't independent: the hybrids start from r²SCAN's structures and spins, or from each other's, and try no other charge, and r²SCAN takes HSE06's band edges.", "formation_energy_from_the_elements_in_mid_gap": {"about": "The guest comes from its element at 0 K, and any atom that it replaces returns to its own, so no compound limits their chemical potentials. The Fermi level is in the middle of HSE06's gap, and each method has its own lowest charge there. The elements have r²SCAN's structures and magnetic orders in each method, but for weak moments and moves worth under 0.05 eV, and any change that r²SCAN found in a larger supercell is added in each. Unless it's noted otherwise, the r²SCAN and rev-vdW-DF2 values are VASP's, shifted by our DFT code's difference from it on single points in r²SCAN. The HSE06 value comes from the same code and supercells as its levels, with no dispersion forces. The rev-vdW-DF2 value comes from single points in VASP on r²SCAN's structures and spins, at each charge within 0.5 eV of the lowest in r²SCAN. HSE06's and rev-vdW-DF2's formation energies haven't been checked against measurements.", "r²SCAN": {"program": "VASP, shifted towards our DFT code", "charge": 1, "energy_eV": 1.35}, "HSE06": {"program": "our DFT code", "charge": 1, "energy_eV": 1.33, "by_charge_with_fermi_level_at_valence_band_top_eV": {"+1": 0.41}}, "rev-vdW-DF2": {"program": "VASP, shifted towards our DFT code", "charge": 1, "energy_eV": 1.32}, "agreement": {"on_the_sign": "they agree", "spread_eV": 0.03, "spread_as_percent_of_the_mean_size": 2}}, "explaining_quantities": {"about": "These are for the first supercell, and the charges that came out stable, except those whose energy is only an estimate. Each functional relaxes from the last one's structure, and stops once it's predicted to gain under 8 meV more (16 in r²SCAN, after its first step), so distances may be a few hundredths of an Å off its own minimum, or still the last one's. One k-point can split bonds that should be equal, by as much as 6% for a soft centre in a narrow gap, and so a splitting of that size doesn't show a real distortion. A guest's move off its site may be false too. Orbitals are Kohn–Sham ones at the supercell's one k-point, which misses the band edges, and count from that functional's own valence-band top with no correction for the cell's charge, so they aren't transition levels. The nearest atoms needn't all be bonded.", "host_band_edges_on_r²SCAN's_structure_with_the_mean_potentials_aligned": {"r²SCAN": {"valence_band_top_eV": 0.0, "conduction_band_bottom_eV": 1.45}, "HSE06": {"valence_band_top_eV": -0.2, "conduction_band_bottom_eV": 1.65}}, "host_static_permittivity_in_r²SCAN_principal_values": [11.8, 11.8, 11.8], "r²SCAN": {"moments_and_shares": "within VASP's atomic spheres", "nearest_atoms_of_the_replaced_atom_Å": {"As": [2.45, 2.45, 2.46, 2.45]}, "by_charge": {"+1": {"no_atom_moved_in_this_functional": true, "nearest_atoms_Å": {"As": [2.6, 2.6, 2.6, 2.6]}, "guest_off_its_site_Å": 0.01, "largest_move_of_a_host_atom_Å": 0.15, "the_cell's_moment_μB": 0, "highest_filled_orbital": {"eV": -0.2, "percent_on_the_guest": 1}, "lowest_empty_orbital": {"eV": 1.96, "percent_on_the_guest": 26}}}}, "HSE06": {"moments_and_shares": "Hirshfeld's and Voronoi's, in our DFT code", "nearest_atoms_of_the_replaced_atom_Å": {"As": [2.45, 2.45, 2.46, 2.45]}, "by_charge": {"+1": {"no_atom_moved_in_this_functional": true, "nearest_atoms_Å": {"As": [2.6, 2.6, 2.6, 2.6]}, "guest_off_its_site_Å": 0.01, "largest_move_of_a_host_atom_Å": 0.15, "the_cell's_moment_μB": 0, "highest_filled_orbital": {"eV": -0.23, "percent_on_the_guest": 1}, "lowest_empty_orbital": {"eV": 2.34, "percent_on_the_guest": 10}}}}, "DD-RSH-CAM": {"moments_and_shares": "Hirshfeld's and Voronoi's, in our DFT code", "nearest_atoms_of_the_replaced_atom_Å": {"As": [2.45, 2.45, 2.45, 2.45]}, "by_charge": {"+1": {"no_atom_moved_in_this_functional": true, "nearest_atoms_Å": {"As": [2.59, 2.59, 2.6, 2.6]}, "guest_off_its_site_Å": 0.01, "largest_move_of_a_host_atom_Å": 0.15, "the_cell's_moment_μB": 0, "highest_filled_orbital": {"eV": -0.23, "percent_on_the_guest": 1}, "lowest_empty_orbital": {"eV": 2.41, "percent_on_the_guest": 8}}}}}, "structure": {"host": {"relaxed_in": "r²SCAN", "relaxed_by": "our DFT code", "cell": {"a": 4.014, "c": 5.669}, "sites": [["Ga", "1a", 0, 0, 0], ["Al", "1c", 0.5, 0.5, 0.5], ["As", "2g", 0, 0.5, 0.2507]], "starting_structure": "an ordered model of a disordered alloy, made by putting other elements into a structure from the Materials Project or the Crystallography Open Database and relaxing it with the learned potential PET-OMat"}, "defect_in_r²SCAN": {"supercell_vectors_Å": [[-4.014, -8.028, -5.669], [4.014, -8.028, 5.669], [-8.028, 4.014, 5.669]], "the_16_nearest_atoms_from_the_guest_by_charge_Å": {"+1": [["As", 0.0, -2.11, 1.52], ["As", 0.0, 2.11, 1.51], ["As", -2.12, 0.0, -1.5], ["As", 2.13, 0.0, -1.5], ["Al", 0.0, -4.04, -0.01], ["Al", 0.0, 4.04, -0.01], ["Ga", 2.01, -2.05, -2.86], ["Al", 4.05, 0.0, 0.04], ["Al", -4.06, -0.01, 0.03], ["Ga", -2.01, 2.05, -2.87], ["Ga", 2.01, 2.06, -2.87], ["Ga", -2.01, -2.05, -2.87], ["Ga", 2.05, -2.0, 2.88], ["Ga", -2.05, 2.01, 2.88], ["Ga", 2.06, 2.0, 2.88], ["Ga", -2.06, -2.01, 2.88]]}}}, "notes": {"on all the methods": ["Charges from +1 to −1 were calculated, in a supercell of 48 atoms whose images lie 10.6 Å apart. There, at one mean-value k-point, away from Γ, VASP relaxed 26 defect structures with PBEsol, and then, with r²SCAN, the best at each charge that the defect held. A relaxation stops, often at its first step in the second functional, once it is predicted to gain under 4 meV more in the first or 8 meV in the second (16 after its first step), and that gain is counted. One that runs out of steps may have up to 50 meV left. The size correction (after Kumagai and Oba) uses a static permittivity of 11.8. Of the structures in PBEsol, 12 began from random distortions, at charges of +1, 0 and −1. Where PBEsol left other forms near the best there, the lowest few were relaxed in r²SCAN too. Last, two in PBEsol began from the best structure of a nearby charge. That stage found no clearly lower state that is counted.", "Only the nearest neighbours are listed, so longer bonds may be left out.", "Every value leaves out spin–orbit coupling, which in r²SCAN narrows the host's gap by 0.10 eV (7%).", "The host was relaxed with its symmetry kept. On a coarser k-mesh that both codes took, VASP's gap with the supercell's PAW files differs from our DFT code's in HSE06 by −0.003 eV (−0.2%), and in DD-RSH-CAM by −0.003 eV (−0.2%).", "DD-RSH-CAM's share of exact exchange comes from the electronic permittivity in r²SCAN, and wasn't made self-consistent. Fitted to the screening in the random-phase approximation on r²SCAN's bands, its inverse range is 1.20 Å⁻¹.", "The search can still miss a lower structure. In 91 settled defects of a random sample, twelve further random starting structures at each charge that they held lowered the least energy at some Fermi level by over 0.1 eV in 11, in r²SCAN's first supercell. The median of those falls was 0.4 eV (17% of the gap), and the largest 1.9 eV. Counting unstable charges too, 27 of 424 states fell by over 0.1 eV. This record's values include no such further random structures.", "To scale any error here, 0.1 eV is 5.4% of this crystal's gap in HSE06. The tests and other runs of ours that the methods' notes cite mostly used earlier builds of the programs."], "on r²SCAN": ["Aligned by the mean electrostatic potential, HSE06's valence-band top lies 0.20 eV below r²SCAN's, and its conduction-band bottom 0.19 eV above r²SCAN's, whose gap is 1.45 eV with the supercell's settings. Unless it is said below, a deep level stays put while those edges move, so its depth changes by that edge's shift.", "With r²SCAN, VASP also relaxed the states that are stable or nearly so in a larger supercell, of 96 atoms whose images lie 13.9 Å apart, and corrected them likewise. That changed their energies by −0.02 eV at +1 and +0.02 eV at −1. In that cell they and the perfect crystal were last relaxed with four k-points in place of one, which by itself changed their energies by up to 0.03 eV. One more state was run in that cell, but at a charge of 0 in a form that isn't r²SCAN's stable one, a carrier that was held in the first cell didn't stay localised there by our test, which can be too strict, so its energy is less sure. The results include those changes, while the structures are the first cell's. Any other charge takes the change of the nearest one that was repeated. Counting from the valence-band top, the first cell alone gave (+1/0) shallow, about 0.017 eV from the conduction-band bottom by a hydrogen-like model.", "The level (+1/0) is shallow: no deeper state of its electron was found by a search that began in PBEsol, and a hydrogen-like model with a calculated band mass of 0.17 free-electron masses binds it by roughly 0.017 eV. No negative state was found to be stable in the gap (though the crossing (+1/−1) lies only 0.14 eV inside the conduction band).", "At a charge of +1, it has 4 As at 2.60 Å, where Al had 4 As at 2.45 Å.", "At a charge of −1 it or the atoms near it can rearrange, but the best such structure that was found misses being stable by 0.29 eV where it comes nearest: it has 3 As at 2.63 Å and 1 Al at 3.04 Å, where Al had 4 As at 2.45 Å (of which 1 As is now 3.35 Å away), and lies 1.1 Å off the site.", "These energies put the crystal 4 meV per atom above its competing phases of other formulas, which is within the functional's error, so it is taken as level with them, which narrows the chemical potentials' range or fixes them.", "With the Fermi level less than 0.67 eV above the valence-band top its energy is below zero, so it would form until it had pushed the Fermi level back.", "The chemical potentials rest on energies at 0 K in r²SCAN, by our DFT code, of the elements, the host and any competing phases, each relaxed within its symmetry and searched for lower magnetic states in small cells. Those phases were picked from lists of known and predicted crystals by earlier calculations and learned potentials' estimates, so one may have been missed. Unmeasured cells that seem to be only the host with a little of the guest weren't counted.", "The formation energy depends only on the difference between the two chemical potentials, and other pairs may give the same."], "on HSE06": ["Our DFT code then relaxed the perfect cell and three of the defect's structures in HSE06, on the same lattice. The perfect cell's atoms hardly moved. The valence-band top and the gap of 1.85 eV are HSE06's by our DFT code for the crystal's own cell, whose atoms were relaxed likewise, but on a k-mesh and with its symmetry kept. That hardly changed the gap.", "At each structure's end our DFT code searched for a lower electronic state, with the net spin free. The atoms were held in that search, so it can miss a state that is lower only once they have moved. For the states that count it found none more than 0.03 eV lower.", "With r²SCAN, VASP also relaxed the states that are stable or nearly so in a larger supercell, of 96 atoms whose images lie 13.9 Å apart, and corrected them likewise. That changed their energies by −0.02 eV at +1 and +0.02 eV at −1. In that cell they and the perfect crystal were last relaxed with four k-points in place of one, which by itself changed their energies by up to 0.03 eV. One more state was run in that cell, but at a charge of 0 in a form that isn't r²SCAN's stable one, a carrier that was held in the first cell didn't stay localised there by our test, which can be too strict, so its energy is less sure. HSE06 wasn't run in that cell, and its energies at those charges are given the same changes. Any other charge takes the change of the nearest one that was repeated.", "As the Fermi level rises through the gap, the defect's charge goes from +1 to 0. (+1/0) is shallow: no deeper state of its electron was found, and a hydrogen-like model with a calculated band mass of 0.17 free-electron masses binds it by roughly 0.017 eV. No negative state was found to be stable in the gap (though the crossing (+1/−1) lies only 0.16 eV inside the conduction band).", "Counting from the valence-band top, the study from r²SCAN's energies, in the same gap, has (+1/0) shallow, about 0.017 eV from the conduction-band bottom by a hydrogen-like model.", "At a charge of +1, it has 4 As at 2.60 Å, where Al had 4 As at 2.45 Å.", "At a charge of −1 it can rearrange, but the best such structure that was found misses being stable by 0.33 eV where it comes nearest: it has 3 As at 2.63 Å and 1 Al at 3.03 Å, where Al had 4 As at 2.45 Å (of which 1 As is now 3.33 Å away), and lies 1.2 Å off the site.", "The defect's own relaxation in HSE06 gained 0.00 eV at +1, 0.00 eV at 0 and 0.02 eV at −1.", "A shallow level's depth isn't the hybrid's own, since the model takes the mass and permittivity that the study in r²SCAN used."], "on DD-RSH-CAM": ["Our DFT code then relaxed the perfect cell and three of the defect's structures in DD-RSH-CAM, on the same lattice. The perfect cell's atoms moved by up to 0.01 Å, which gained 0.01 eV, and the defect's structures were given the same moves beforehand. The valence-band top and the gap of 2.01 eV are DD-RSH-CAM's by our DFT code for the crystal's own cell, whose atoms were relaxed likewise, but on a k-mesh and with its symmetry kept. That narrowed the gap by 0.01 eV. DD-RSH-CAM's share of exact exchange falls from 100% at short range to 10% at long range, which is the inverse of the crystal's electronic permittivity, and is half way between at 0.4 Å.", "At each structure's end our DFT code searched for a lower electronic state, with the net spin free. The atoms were held in that search, so it can miss a state that is lower only once they have moved. For the states that count it found none more than 0.03 eV lower.", "With r²SCAN, VASP also relaxed the states that are stable or nearly so in a larger supercell, of 96 atoms whose images lie 13.9 Å apart, and corrected them likewise. That changed their energies by −0.02 eV at +1 and +0.02 eV at −1. In that cell they and the perfect crystal were last relaxed with four k-points in place of one, which by itself changed their energies by up to 0.03 eV. One more state was run in that cell, but at a charge of 0 in a form that isn't r²SCAN's stable one, a carrier that was held in the first cell didn't stay localised there by our test, which can be too strict, so its energy is less sure. DD-RSH-CAM wasn't run in that cell, and its energies at those charges are given the same changes. Any other charge takes the change of the nearest one that was repeated.", "As the Fermi level rises through the gap, the defect's charge goes from +1 to 0. (+1/0) is shallow: no deeper state of its electron was found, and a hydrogen-like model with a calculated band mass of 0.17 free-electron masses binds it by roughly 0.017 eV. No negative state was found to be stable in the gap (though the crossing (+1/−1) lies only 0.03 eV inside the conduction band).", "Counting from the valence-band top, the study from r²SCAN's energies, in HSE06's gap of 1.8 eV, has (+1/0) shallow, about 0.017 eV from the conduction-band bottom by a hydrogen-like model.", "At a charge of +1, it has 4 As at 2.59 Å, where Al had 4 As at 2.45 Å.", "At a charge of −1 it can rearrange, but the best such structure that was found misses being stable by 0.07 eV where it comes nearest: it has 3 As at 2.63 Å and 1 Al at 3.05 Å, where Al had 4 As at 2.45 Å (of which 1 As is now 3.30 Å away), and lies 1.2 Å off the site.", "The defect's own relaxation in DD-RSH-CAM gained 0.00 eV at +1, 0.01 eV at 0 and 0.02 eV at −1.", "A shallow level's depth isn't the hybrid's own, since the model takes the mass and permittivity that the study in r²SCAN used."]}, "run_times": ["HSE06 single point, with a search for lower states, in our DFT code (48 atoms): 100 s on 8 vCPUs (AMD EPYC).", "HSE06 relaxation, with a search for lower states, in our DFT code, 4 runs (48 atoms): 65 to 246 s each on 8 vCPUs (AMD EPYC).", "HSE06 band edges of the host in our DFT code (4 atoms): 5 s on 16 vCPUs (AMD EPYC).", "HSE06 relaxation of the host's own cell in our DFT code (4 atoms): 9 s on 8 vCPUs (AMD EPYC).", "HSE06 band edges of the host in our DFT code (4 atoms): 15 s on 8 vCPUs (Intel Xeon).", "DD-RSH-CAM single point, with a search for lower states, in our DFT code (48 atoms): 183 s on 8 vCPUs (AMD EPYC).", "DD-RSH-CAM relaxation, with a search for lower states, in our DFT code, 4 runs (48 atoms): 120 to 2,003 s each on 8 vCPUs (AMD EPYC, Intel Xeon).", "DD-RSH-CAM band edges of the host in our DFT code (4 atoms): 6 s on 16 vCPUs (AMD EPYC).", "DD-RSH-CAM relaxation of the host's own cell in our DFT code (4 atoms): 11 s on 8 vCPUs (AMD EPYC).", "DD-RSH-CAM band edges of the host in our DFT code (4 atoms): 22 s on 8 vCPUs (Intel Xeon).", "HSE06 single point of a reference in our DFT code, 2 runs (1 to 2 atoms): 11 to 12 s each on 8 vCPUs (AMD EPYC).", "r²SCAN single point, with a search for lower states, in our DFT code, 2 runs (48 atoms): 27 to 72 s each on 8 vCPUs (AMD EPYC, Intel Xeon).", "r²SCAN single point of a reference in our DFT code, 2 runs (1 to 2 atoms): 2 to 3 s each on 8 vCPUs (AMD EPYC)."]}